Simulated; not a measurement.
{"formula": "Si2BP", "space_group": "I-42d", "property": "lattice thermal conductivity", "of": {"temperature_K": 600}, "method": {"name": "the phonons' Boltzmann equation with three-phonon, four-phonon and isotope scattering, and wave-like tunnelling between branches, on forces from r²SCAN", "program": "The DFT code, phono3py 4.13 and FourPhonon 1.3, with our own scripts for the force constants", "known_error": "In our test of r²SCAN near 300 K on 44 crystals that are bonded in three dimensions, it lay typically 13% above single crystals' measured values and 50% above polycrystals', and one in ten was off by a factor of 2."}, "notes": ["The crystal is taken as perfectly ordered, and any mixing of its elements on one kind of site, as in a solid solution, would usually lower the conductivity, and greatly if their masses differ widely.", "The conductivity is a mean over directions, for the perfect lattice as it is at 0 K, whether or not that survives to this temperature.", "The force constants were fitted to the forces in 140 randomly displaced supercells, with Born charges found by perturbation theory with r²SCAN.", "The strongest bonds set the cubic forces' share, which says little of a loosely held atom.", "The carriers' medians are weighted by the heat that each mode carries, and that of the free path needn't be the product of the other two. These medians follow whichever modes still carry the heat, so more scattering can raise them.", "Branches are counted from the lowest at each wavevector.", "The phonons' mesh has 1,210 wavevectors, and a listed mode's share of the heat is that of all its equivalent wavevectors together. The modes nearest Γ also stand for the longer waves that the mesh misses, so their shares, and those of the lowest frequencies, depend on the mesh.", "Tunnelling between branches is in the conductivity, and is left out of the shares of the heat and of the medians.", "The grains' walls are taken to scatter every phonon. The values by axis within one grain have the bulk crystal's tunnelling.", "Wavevectors q are in the reciprocal axes of the conventional cell."], "structure": {"cell": {"a": 4.966, "c": 9.861}, "sites": [["Si", "8d", 0.2011, 0.25, 0.125], ["B", "4a", 0, 0, 0], ["P", "4b", 0, 0, 0.5]], "relaxed_in": "r²SCAN", "starting_structure": "a calculated one from the Alexandria database"}, "values": {"conductivity_W_per_m_K": 69, "conductivity_by_axis_W_per_m_K": {"a": 68, "b": 68, "c": 69}, "isotopically_pure_conductivity_W_per_m_K": 71, "conductivity_in_100_nm_grains_W_per_m_K": 28, "conductivity_by_axis_within_one_100_nm_grain_W_per_m_K": {"a": 29, "b": 29, "c": 26}, "frequency_below_which_heat_is_carried_in_100_nm_grains_cm-1": {"50%": 174, "90%": 348}, "percent_of_heat_by_the_lowest_three_branches_in_100_nm_grains": 61, "lattice_thermal_diffusivity_mm2_per_s": 28, "isochoric_heat_capacity_MJ_per_m3_K": 2.46, "heat_carriers": {"median_free_path_nm": 180, "median_speed_km_per_s": 5.2, "median_lifetime_ps": 32, "percent_of_heat_capacity_that_carries_half_the_heat": 1.7}, "frequency_below_which_heat_is_carried_cm-1": {"50%": 131, "90%": 272}, "percent_of_heat_by_frequency_cm-1": {"0 to 50": 10, "50 to 100": 24, "100 to 150": 27, "150 to 200": 21, "200 to 250": 6, "250 to 300": 4, "300 to 350": 3, "over 350": 4}, "percent_of_heat_by_branch": {"1": 35, "2": 21, "3": 25, "4": 2, "5": 3, "6": 2, "7 to 24": 12}, "modes_that_carry_the_most_heat": [{"branch": 1, "at": "q = (1/11, 0, 1/5)", "equivalent_wavevectors": 8, "frequency_cm-1": 49, "speed_km_per_s": 5.3, "lifetime_ps": 380, "percent_of_heat": 5.8}, {"branch": 3, "at": "q = (1/11, 0, 0)", "equivalent_wavevectors": 4, "frequency_cm-1": 57, "speed_km_per_s": 9.3, "lifetime_ps": 180, "percent_of_heat": 4.5}, {"branch": 3, "at": "q = (0, 0, 1/5)", "equivalent_wavevectors": 2, "frequency_cm-1": 62, "speed_km_per_s": 9.1, "lifetime_ps": 180, "percent_of_heat": 2.5}, {"branch": 1, "at": "q = (1/11, 1/11, 0)", "equivalent_wavevectors": 4, "frequency_cm-1": 45, "speed_km_per_s": 5.2, "lifetime_ps": 330, "percent_of_heat": 2.3}, {"branch": 3, "at": "q = (1/11, 0, 1/5)", "equivalent_wavevectors": 8, "frequency_cm-1": 91, "speed_km_per_s": 9.5, "lifetime_ps": 40, "percent_of_heat": 1.9}, {"branch": 3, "at": "q = (1/11, 1/11, 1/5)", "equivalent_wavevectors": 8, "frequency_cm-1": 114, "speed_km_per_s": 10, "lifetime_ps": 31, "percent_of_heat": 1.4}, {"branch": 1, "at": "q = (2/11, 1/11, 2/5)", "equivalent_wavevectors": 16, "frequency_cm-1": 100, "speed_km_per_s": 4.5, "lifetime_ps": 97, "percent_of_heat": 1.4}, {"branch": 1, "at": "q = (2/11, 1/11, 1/5)", "equivalent_wavevectors": 16, "frequency_cm-1": 86, "speed_km_per_s": 5.5, "lifetime_ps": 57, "percent_of_heat": 1.4}], "heat_capacity_weighted_anharmonic_linewidth_percent_of_frequency": 0.52, "cubic_forces_at_classical_thermal_displacements_percent_of_harmonic": 18, "four_phonon_percent_of_heat_carrying_phonons_scattering": 9, "tunnelling_percent_of_conductivity": 1}, "ground_state": {"method": "r²SCAN", "program": "dft", "energy_above_hull_meV_per_atom": 38, "magnetic_order": "none"}, "notes_on_the_results": {"notes": ["The conductivity would be 11% higher without four-phonon scattering, and 1% lower in the relaxation-time approximation.", "Our own correction for the longest sound waves, which phono3py's mesh samples poorly, gives 9% of the conductivity.", "By the fitted force constants, the lowest optical mode at Γ is 215 cm⁻¹, moving the atoms mostly perpendicular to c, with 58% of its kinetic energy on Si and 39% on P; and the lowest mode of the waves that double the cell, at q = (1/2, 1/2, 0), is 163 cm⁻¹, moving the atoms mostly perpendicular to c, with 57% of its kinetic energy on Si and 34% on P.", "A separate calculation of its harmonic spectrum, by frozen waves, found no imaginary mode at its own wavevectors.", "The remaining notes are on the crystal's structure and ground state.", "At its size, the gap in r²SCAN is typically 20 to 40% too narrow, by our tests, and can be under half the real one."]}, "run_times": {"this_property": ["Drawing of randomly displaced supercells: 1 s on 4 vCPUs (Intel Xeon).", "r²SCAN single point, 90 runs: from 5 s (24 atoms, 18 k-points) to 27 s (40 atoms, 24 k-points) on 4 vCPUs, summing to 18 min.", "r²SCAN single point, 54 runs (40 atoms): from 3 s to 15 s (both of those: 12 k-points) on 16 vCPUs, summing to 6.3 min.", "r²SCAN DFPT permittivity and Born charges with their ground state (8 atoms, 400 k-points, further k-points of its own for the field's response): 11 s on 16 vCPUs (AMD EPYC).", "phono3py and FourPhonon, phonon Boltzmann transport with three-phonon scattering and randomly sampled four-phonon processes, after a fit of force constants to given forces (8 atoms, 1,210 three-phonon q-points): 3.5 min on 16 vCPUs (Intel Xeon).", "Together these used 3.9 vCPU-hours."]}}